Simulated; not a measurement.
{"property": "capture of carriers at a defect's level", "host": "crystalline InGaZnO₄, with Ga and Zn ordered in rows", "formula": "InGaZnO4", "space_group": "P2/m", "defect": "Li on a site of Zn next to Mg on a site of Zn", "symbol": "Li_Zn–Mg_Zn", "level": "(+1/0)", "series": ["Capture at the levels of Li_Zn–Mg_Zn in crystalline InGaZnO₄, with Ga and Zn ordered in rows", "Capture at the (+1/0) level of Li_Zn in crystalline InGaZnO₄, with Ga and Zn ordered in rows, alone and with a neighbouring defect", "Capture at the (+1/0) level of Mg_Zn in crystalline InGaZnO₄, with Ga and Zn ordered in rows, alone and with a neighbouring defect"], "method": "Every value is calculated by DFT, and not measured, in our plane-wave PAW DFT code. Each is under its method's name: the screened hybrid HSE06; DD-r²SCAN, which is r²SCAN with a share of 1/ε∞ = 0.247 of unscreened exact exchange; the middle-range hybrid HISS; or plain r²SCAN, whose gap is too narrow. The cell has 168 sites, on r²SCAN's lattice, with one mean-value k-point and smooth cutoffs centred on 510 eV (HSE06 and HISS) and 540 eV (DD-r²SCAN and r²SCAN). Each charge's start came from a search of many sites, shapes and spins in r²SCAN and HSE06, on an earlier build. HSE06 relaxed those starts. To find two states that a downhill path joins, one charge's structure is then given the other charge and relaxed. Each method relaxed both states at those spins, and followed each along the line through the minima, with closed shells kept unpolarised. Lower electronic states were searched for at both minima's structures, and not at the other points. The points take a looser SCF tolerance than the default, which moved a test's energy by under 0.2 meV. Where the carrier leaves its orbital on the defect, the difference of the two curves is extended as a straight line. Levels have Kumagai and Oba's correction (Phys. Rev. B 89, 195205), and count from that method's own band edges. The ions beyond the cell are added, as a second vibration that a point charge displaces, to the relaxation energies, Huang–Rhys factors, light, barriers and cross-sections. Cross-sections follow Alkauskas, Yan and Van de Walle (Phys. Rev. B 90, 075202), on each method's anharmonic curves. All take HSE06's electron–phonon coupling with the bands within 26 meV of the edge, uncorrected for the cell's charge, and a point charge's Sommerfeld factor at HSE06's harmonic mean mass. That analysis is by our own code. There is no spin–orbit coupling, dispersion term, vibrational entropy or narrowing of the gap by vibrations.", "lab_check": {"result": "This kind missed most of the marks that were set before it was compared with measurements. Only its levels passed. The figures are HSE06's, mostly for Si, Ge and GaN, and no gate oxide or silicon nitride was checked.", "levels": "Passed in HSE06 and DD-r²SCAN, and missed in the other two. 55 of 57 were found, and missed by 0.13 eV on average (10% of the gap), and by up to 0.67. DD-r²SCAN's missed by 0.13, HISS's by 0.18 and r²SCAN's by 0.28. Differences within a host missed by 0.14 eV, which is 90% of their mean size, though those over 0.2 eV had the right sign in 93% of pairs. The only three in oxides (Ga₂O₃ and ZnO) were all about 0.4 eV too shallow (34 to 71% of their depth). HSE06's gaps of GaN and AlN are 8% too narrow, and the other hybrids' 5 to 16% too wide. Oxides' gaps may be further off.", "relaxation_energies": "Missed. 20 were too large by 0.17 eV on average (53% of the measured mean), as an offset and not a factor, and the other hybrids' were larger still. In GaN about 0.07 eV of that comes from how the measured ones are defined. Changes within a host were good to 28%, and those over 0.1 eV had the right sign in 96% of pairs. Ten phonon energies were 37% too low, largely as they leave out the ions beyond the cell.", "light": "Missed. All 16 energies were too low, by 0.45 eV on average (17%; DD-r²SCAN's missed by 12% and HISS's by 11%) and by up to 1.3 in ZnO, though changes over 0.2 eV within a host all had the right sign. Ten widths in GaN were within 11% on average, but their order was unreliable.", "cross_sections": "Missed badly. 30 of 44 got a value. The 16 that release under three times their relaxation energy were off by a median factor of 10, and by up to 10⁵. The other 14 were off by a median factor of about 6,000, and by up to 10¹⁰ or more, nearly all too low, as were all 7 at attractive centres.", "barriers": "Missed. The cross-sections' own had a value for only 11, which missed by 0.02 eV on average, or as much as their size. Of the 16 classical barriers on the curves, 8 were under 0.1 eV, and the rest were 0.12 to 2.3 eV. So a high barrier or a small cross-section here doesn't show that the real capture is slow."}, "known_error": "A random sample, of 69 levels of 25 defects, was repeated in HSE06 in a cell about twice as large, at one k-point. In gaps over 2 eV the levels moved by 0.3% of the gap on average, the relaxation energies by 1.5% of their mean and the barriers by 5% of theirs. In narrower gaps those were 1.3%, 7% and 27%, the last mostly in a few cases. Cross-sections typically moved under twofold, but at worst by over 10⁵ (in Ge). By the later, fuller set of those repeats, about one in nine distances between the minima, and one in seven Huang–Rhys factors, moved by 10% or more. Searching 26 crossings in all coordinates changed their barriers by about 20% of their mean, and lowered 5 by over 0.1 eV. In a small cell, VASP's HSE06 repeated 172 sums of the two relaxation energies to 0.3% of their mean in the wider gaps, and to 0.5% in the narrower. In one more it ended in another electronic state, and was 55% higher. A barrier that rests on an extended curve is rough. Searching 61 defects again, with three times the random moves, found a lower state at 7 of their 183 stable charges (4%).", "definitions": "Q is the mass-weighted distance along the straight line from the higher charge's minimum (x = 0) to the lower's (x = 1). A charge's relaxation energy is its energy at the other's structure above its own minimum. Its phonon energy is from the cell's curvature along Q about that minimum, and its Huang–Rhys factor counts the phonons in its relaxation. A barrier on the curves is the least classical energy at which the two states meet, with the carrier at its band's edge. Tunnelling or a crossing off the line can make a real activation energy far lower, and a repulsive centre's field adds to it. Marcus's is (released − λ)²/4λ, for the mean relaxation energy λ, where the two are within twofold. A capture is inverted if it releases more than the final charge's relaxation energy. Light's energies are vertical ones, between the level and that band's edge. They're given where they lie in the gap and both charges keep the carrier on the defect, and don't show that it glows. A width is at half height, for a Gaussian. It takes one vibration along the line for all those in the cell, and so is narrower than they would give wherever soft and stiff ones both take part. A cross-section is for direct capture by many phonons alone, into one final structure, and is the coefficient over √(3kT/m), with the density-of-states mass. It leaves out capture through excited or hydrogen-like states, other vibrations, Auger capture and light, so a real one can be far larger. The carrier is taken to be in its band, though many oxides trap holes by themselves. A host's atom between the sites, with an empty site beside it, has sometimes just swung aside by about 1 Å, with its bonds whole. A small v is a vacancy.", "notes_with_values_in_HSE06_unless_they_name_another_method": ["Some of these results are doubtful; see the notes after them."], "band_gap_eV": {"HSE06": 3.02, "DD-r²SCAN": 4.08, "HISS": 4.04, "r²SCAN": 1.79}, "level_above_valence_band_eV": {"HSE06": 0.31, "DD-r²SCAN": 0.98, "HISS": 0.87}, "distance_between_the_minima_u½Å": {"HSE06": 4.15, "DD-r²SCAN": 4.24, "HISS": 4.22}, "longest_move_of_an_atom_Å": {"HSE06": 0.32, "DD-r²SCAN": 0.34, "HISS": 0.34}, "part_of_each_relaxation_energy_from_ions_beyond_the_cell_eV": 0.26, "states": [{"charge": 1, "net_spin_μB": 2, "structure_in_HSE06": "One Li lies on a 5-fold site of Zn, with 5 O at 1.92 to 2.37 Å. One Mg lies on a 5-fold site of Zn, with 5 O at 1.97 to 2.17 Å. Those two atoms are 3.12 Å apart.", "relaxation_is_a_rough_one_from_an_extended_curve_in": "HSE06, DD-r²SCAN and HISS", "relaxation_energy_eV": {"HSE06": 1.26, "DD-r²SCAN": 1.44, "HISS": 1.59}, "phonon_energy_meV": {"HSE06": 24, "DD-r²SCAN": 26, "HISS": 27}, "Huang_Rhys_factor": {"HSE06": 45.0, "DD-r²SCAN": 49.0, "HISS": 53.0}}, {"charge": 0, "net_spin_μB": 1, "structure_in_HSE06": "One Li lies on a 5-fold site of Zn, with 5 O at 1.94 to 2.40 Å. One Mg lies on a 5-fold site of Zn, with 5 O at 1.97 to 2.17 Å. Those two atoms are 3.14 Å apart.", "relaxation_energy_eV": {"HSE06": 1.34, "DD-r²SCAN": 1.5, "HISS": 1.56}, "phonon_energy_meV": {"HSE06": 30, "DD-r²SCAN": 30, "HISS": 31}, "Huang_Rhys_factor": {"HSE06": 40.0, "DD-r²SCAN": 44.0, "HISS": 46.0}}], "electron_capture": {"reaction": "Li_Zn–Mg_Zn(+1) + e⁻ → Li_Zn–Mg_Zn(0)", "centre": "attractive", "energy_released_eV": {"HSE06": 2.71, "DD-r²SCAN": 3.1, "HISS": 3.17}, "barrier_rests_on_an_extended_curve_in": "HSE06, DD-r²SCAN and HISS", "Marcus's_barrier_eV": {"HSE06": 0.38, "DD-r²SCAN": 0.45, "HISS": 0.4}, "emitted_light_eV": {"HSE06": 1.37, "DD-r²SCAN": 1.6, "HISS": 1.61}, "its_width_at_0_K_eV": {"DD-r²SCAN": 0.47, "HISS": 0.48}, "no_cross_section": "No usable electron–phonon coupling was obtained."}, "hole_capture": {"reaction": "Li_Zn–Mg_Zn(0) + h⁺ → Li_Zn–Mg_Zn(+1)", "centre": "neutral", "energy_released_eV": {"HSE06": 0.31, "DD-r²SCAN": 0.98, "HISS": 0.87}, "barrier_rests_on_an_extended_curve_in": "HSE06, DD-r²SCAN and HISS", "barrier_on_the_curves_eV": {"DD-r²SCAN": 0.05}, "Marcus's_barrier_eV": {"HSE06": 0.19, "DD-r²SCAN": 0.04, "HISS": 0.08}, "absorbed_light_that_frees_the_carrier_eV": {"HSE06": 1.65, "DD-r²SCAN": 2.48, "HISS": 2.43}, "no_cross_section": "No usable electron–phonon coupling was obtained."}, "agreement_between_methods": {"the_level_lies": {"in the gap's lower half": "HSE06, DD-r²SCAN and HISS"}, "the_lower_barrier_on_the_curves_is": {"the hole's": "HSE06, DD-r²SCAN and HISS"}, "the_electron's_capture_is": {"inverted": "HSE06, DD-r²SCAN and HISS"}, "the_hole's_capture_is": {"not inverted": "HSE06, DD-r²SCAN and HISS"}, "range_of_λ_among_the_hybrids_as_percent_of_its_mean": 19}, "atoms_in_HSE06": {"orbital_that_takes_the_carrier": "By Löwdin's projections at x = 0.5 and one k-point, which can make like atoms differ, it has 63% on O6 (mostly p) and 9% on O11 (mostly p), and 4% on the half of the atoms that is furthest from the defect.", "bonds_and_near_distances_that_change_most_Å_from_+1_to_0": ["Ga1–O6 2.667 → 2.056", "Ga1–O10 1.841 → 1.992", "O6–Zn1 2.036 → 1.955", "Zn3–O11 2.044 → 1.970", "O11–Zn2 2.032 → 1.959", "Ga2–O6 1.916 → 1.851"], "columns": "atom | place at x = 0, in Å from the defect's middle | move to x = 1, in Å | moments at x = 0 and 1, in μB | Bader charges likewise", "nearest_atoms": ["Li1 | 0.77 0.44 -1.28 | 0.00 0.11 0.02 | 0.01 0.00 | 0.90 0.90", "Mg1 | -0.77 -0.44 1.28 | 0.00 0.00 0.00 | 0.00 0.00 | 1.75 1.75", "O1 | 0.84 0.49 -3.21 | 0.00 -0.02 0.00 | 0.06 0.03 | -1.30 -1.32", "O2 | -0.87 -0.51 -0.89 | -0.01 0.01 0.00 | 0.00 0.00 | -1.42 -1.42", "O3 | -0.84 -2.39 1.04 | 0.00 -0.01 -0.01 | 0.00 0.00 | -1.42 -1.42", "O4 | -2.50 0.46 1.04 | 0.00 0.00 0.00 | 0.00 0.00 | -1.42 -1.42", "O5 | 2.57 -0.38 -1.12 | -0.01 0.00 0.01 | 0.79 0.79 | -0.83 -0.83", "O6 | 0.95 2.42 -1.12 | -0.03 0.02 0.32 | 0.79 0.00 | -0.83 -1.37", "O7 | 0.98 0.57 1.08 | 0.01 -0.07 0.04 | 0.03 0.02 | -1.40 -1.41", "O8 | -0.71 -0.41 3.32 | -0.03 -0.02 0.00 | 0.00 0.00 | -1.38 -1.38", "Ga1 | 0.90 2.38 1.54 | 0.02 0.01 -0.29 | 0.01 0.00 | 1.96 1.99", "Zn1 | -0.85 3.36 -1.25 | 0.08 -0.04 0.03 | 0.01 0.00 | 1.36 1.35", "Ga2 | 2.60 3.40 -1.18 | -0.10 -0.05 0.05 | 0.01 0.00 | 2.00 1.99", "O9 | -0.82 3.33 -3.23 | -0.01 0.00 0.01 | 0.02 0.00 | -1.30 -1.31", "O10 | 0.90 2.40 3.38 | 0.00 -0.01 -0.14 | 0.00 0.00 | -1.34 -1.33", "O11 | 2.40 3.28 0.92 | 0.12 0.07 0.12 | 0.05 0.00 | -1.31 -1.34", "Zn2 | 4.18 2.42 1.39 | 0.03 -0.01 0.01 | 0.00 0.00 | 1.36 1.35", "Zn3 | 2.55 5.26 1.40 | 0.01 0.02 0.01 | 0.00 0.00 | 1.36 1.36"]}, "curves_in_HSE06": {"columns": "x | Q in u½Å | the cell's energy in eV above its own minimum, of Li_Zn–Mg_Zn(+1) | of Li_Zn–Mg_Zn(0). Brackets mark a point that the curve leaves out, as one charge's electrons are changing their state there or before it, and a dash one that wasn't obtained.", "points": ["-1.34 | -5.57 | 2.612 | –", "-1.00 | -4.17 | 1.412 | –", "-0.67 | -2.80 | 0.614 | –", "-0.35 | -1.46 | 0.161 | (1.351)", "0.00 | 0.00 | 0.000 | (1.079)", "0.25 | 1.04 | 0.072 | 0.685", "0.50 | 2.07 | 0.267 | 0.335", "0.75 | 3.11 | (0.491) | 0.095", "1.00 | 4.15 | (0.437) | 0.000", "1.32 | 5.45 | (0.652) | 0.226", "1.49 | 6.19 | (1.072) | 0.655", "1.67 | 6.94 | (1.877) | 1.472", "1.83 | 7.59 | (3.080) | 2.686"]}, "host_crystal": {"primitive_cell_Å": ["6.6346 0.0248 0.0275", "-1.6479 2.8543 0.0000", "1.6985 0.9806 8.6074"], "supercell_matrix": [[-2, -3, 1], [0, 3, -1], [-1, -3, -1]], "nearest_image_Å": 13.2, "means_over_directions_in_r²SCAN": {"optical_permittivity": 4.05, "static_permittivity": 11.9, "mean_longitudinal_optical_phonon_meV": 70}, "masses_of_one_band_and_valley_in_HSE06": {"electron": {"density_of_states": 0.25, "harmonic_mean": 0.25}, "hole": {"density_of_states": 2.1, "harmonic_mean": 1.7}}}, "notes_on_the_results": {"notes_with_values_in_HSE06_unless_they_name_another_method": ["In HSE06 the carrier changes its orbital on the defect between the minima. The curves keep to one orbital, so barriers beyond that change are less sure.", "In r²SCAN a carrier spread over the cell on relaxing, so there are no values."]}, "run_times": ["HSE06 relaxation and search for lower electronic states in our DFT code, 3 runs (168 atoms): 32 to 46 s each on one H100.", "HSE06 in our DFT code: both charges' relaxations, the points of both curves, and the searches for lower electronic states (168 atoms): 324 s on one H100.", "HSE06 relaxation of the perfect supercell, and band edges in the primitive cell, in our DFT code (168 atoms): 20 s on one H200.", "HSE06 electron–phonon couplings with the band edges in our DFT code (168 atoms): 120 s on one H100.", "DD-r²SCAN in our DFT code: both charges' relaxations, the points of both curves, and the searches for lower electronic states (168 atoms): 466 s on one H100.", "DD-r²SCAN relaxation of the perfect supercell, and band edges in the primitive cell, in our DFT code (168 atoms): 27 s on one H200.", "HISS in our DFT code: both charges' relaxations, the points of both curves, and the searches for lower electronic states (168 atoms): 447 s on one H100.", "HISS relaxation of the perfect supercell, and band edges in the primitive cell, in our DFT code (168 atoms): 41 s on one H200.", "r²SCAN in our DFT code: both charges' relaxations, the points of both curves, and the searches for lower electronic states (168 atoms): 1,298 s on 32 vCPUs (AMD EPYC 9755).", "r²SCAN relaxation of the perfect supercell, and band edges in the primitive cell, in our DFT code (168 atoms): 18 s on 32 vCPUs (AMD EPYC)."]}